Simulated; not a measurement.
{"formula": "Co(AsF6)2", "space_group": "P-1", "property": "band gap", "method": {"name": "HSE06, without phonons or spin–orbit coupling", "program": "dft", "known_error": "In our tests on 44 magnetic insulators of 3d metals, HSE06 missed the measured gap, mostly an edge of absorption, by 0.7 eV on average, and was usually too wide."}, "notes": ["Whether the gap is direct is judged in the zone of the magnetic cell, which is twice as large as the crystal's primitive cell and folds its bands.", "Excitations within a partly filled d shell can absorb light far below this gap.", "The remaining notes are on the crystal's structure and ground state.", "r²SCAN+U+rVV10 can choose the wrong magnetic order, or give one to a crystal that really has none."], "values": {"band_gap_eV": 5.24, "gap_type": "direct", "least_direct_gap_eV": 5.24, "sizes_of_the_largest_moments_within_atomic_spheres_μB": {"Co": 2.67}}, "structure": {"cell": {"a": 4.825, "b": 5.192, "c": 8.333, "alpha": 74.59, "beta": 89.95, "gamma": 62.34}, "sites": [["Co", "1a", 0, 0, 0], ["As", "2i", 0.2591, 0.5064, 0.7382], ["F", "2i", 0.0196, 0.2719, 0.4316], ["F", "2i", 0.0031, 0.7215, 0.866], ["F", "2i", 0.0756, 0.2699, 0.7962], ["F", "2i", 0.4358, 0.7282, 0.7141], ["F", "2i", 0.4789, 0.7344, 0.0645], ["F", "2i", 0.4843, 0.7369, 0.3586]], "relaxed_in": "r²SCAN+U+rVV10 (U = 2.3 eV on Co)", "starting_structure": "a guess, made by putting other elements into another crystal's structure, and relaxing or resizing it with learned potentials"}, "ground_state": {"method": "r²SCAN+U+rVV10", "program": "dft", "energy_above_hull_meV_per_atom": 0, "band_gap_eV": 4.11, "magnetic_order": "antiferromagnetic"}, "run_times": {"this_property": ["HSE06 single point with band energies (30 atoms, 16 k-points, bands at 7 k-points, spin-polarised): 99 s on 16 vCPUs (AMD EPYC)."]}}